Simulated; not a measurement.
{"formula": "Cu6AuGe", "space_group": "P-6m2", "property": "plasma frequency and Fermi velocity", "method": {"name": "r²SCAN", "program": "The DFT code and BoltzTraP2 26.3.1", "known_error": "In our tests on 28 metals, its plasma frequencies missed the measured ones by 13% in the median and were mostly too high, most of all in the magnets Fe and FeSn, at 1.7 and 2.6 times the measured."}, "notes": ["BoltzTraP2 interpolated the bands from 432 irreducible k-points. The sums over the Fermi surface are at 300 K, without spin–orbit coupling. The plasma frequency is Drude's, unscreened. All electrons are taken to have one mean free path λ, which isn't calculated. Correlations that make electrons heavier are left out."], "values": {"plasma_frequency_eV": 5.94, "rms_fermi_velocity_1e5_m_per_s": 7.55, "resistivity_times_mean_free_path_1e-16_ohm_m2": 11.4, "lowest_plasma_frequency_eV": 5.41, "highest_plasma_frequency_eV": 6.87, "resistivity_times_mean_free_path_along_best_axis_1e-16_ohm_m2": 8.68, "resistivity_times_mean_free_path_along_worst_axis_1e-16_ohm_m2": 13.6}, "structure": {"cell": {"a": 5.254, "c": 4.263}, "sites": [["Cu", "3j", 0.5016, 0.4984, 0], ["Cu", "3k", 0.827, 0.173, 0.5], ["Au", "1a", 0, 0, 0], ["Ge", "1d", "1/3", "2/3", 0.5]], "relaxed_in": "r²SCAN", "starting_structure": "a calculated one from the Alexandria database"}, "ground_state": {"method": "r²SCAN", "program": "dft", "energy_above_hull_meV_per_atom": 13, "magnetic_order": "none"}, "notes_on_the_results": {"notes": ["The plasma frequency is 5.41 eV in the ab plane and 6.87 along c, with a root mean square of 5.94. On their own k-mesh, these sums have 0.30 states per eV and atom at the Fermi level.", "The resistivity times λ is 13.6 × 10⁻¹⁶ Ω m² in the ab plane and 8.68 along c, with a harmonic mean of 11.4."]}, "run_times": {"this_property": ["r²SCAN single point with band energies, 2 runs (8 atoms, 576 k-points): 12 s (bands at 72 k-points) and 35 s (bands at 189 k-points) on 4 vCPUs (AMD EPYC).", "r²SCAN single point with band energies, 3 runs (8 atoms, 576 k-points): from 14 s to 19 s (both of those: bands at 320 k-points) on 16 vCPUs (AMD EPYC), summing to 52 s.", "BoltzTraP2, band interpolation and Boltzmann transport, 3 runs (8 atoms, 5 bands): from 10 s (72 irreducible k-points) to 11 s (432 irreducible k-points) on 4 vCPUs (AMD EPYC), summing to 32 s.", "Together these used 19 vCPU-minutes."]}}